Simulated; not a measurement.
{"formula": "Ti4SnO10", "space_group": "P-1", "property": "relaxed structure and formation energy", "method": {"name": "r²SCAN", "program": "dft", "known_error": "On oxides and halides in our tests, it missed measured formation enthalpies by 0.07 eV per atom and volumes by 1% on average. Its competing phases and elements may have used any of our builds. Put on one zero, their energies agreed within 0.13 meV per atom in nine of ten, but about one magnetic run in fifty ended in another state."}, "notes": ["A learned potential took the relaxation's first steps, and DFT finished it. No distortion of lower symmetry was looked for, except any that an order of spins or orbitals brings, so the crystal may be unstable against one.", "The values with spin–orbit coupling rest on a further run, with no atom moved. All the others leave it out.", "The hull is built from a list of measured and predicted phases of these elements, in the same method. Most of those were relaxed by a learned potential and then loosely by DFT, which in a few left the potential's cell as it was.", "In our tests the cohesive energies of 22 transition metals missed by 0.4 eV per atom on average, and a compound carries its elements' errors in proportion.", "A label such as Ti1 counts that element's sites, in the structure's order.", "The formation energy is relative to ω-Ti (lower in r²SCAN than its usual form), grey Sn and O₂ molecules.", "Our list of phases has no other structure of this formula, so none was compared.", "The relaxed crystal is itself among the listed phases, one from the Materials Project.", "The gap in r²SCAN is typically 20 to 30% too narrow, by our tests."], "structure": {"cell": {"a": 4.641, "b": 5.525, "c": 12.885, "alpha": 101.91, "beta": 90.05, "gamma": 90.03}, "sites": [["Ti", "1a", 0, 0, 0], ["Ti", "1e", 0.5, 0.5, 0], ["Ti", "2i", 0.0006, 0.5774, 0.4009], ["Ti", "2i", 0.4835, 0.9136, 0.5986], ["Ti", "2i", 0.4972, 0.2968, 0.1996], ["Sn", "2i", 0.0023, 0.7988, 0.2011], ["O", "2i", 0.1949, 0.3458, 0.4625], ["O", "2i", 0.1959, 0.1449, 0.6542], ["O", "2i", 0.2004, 0.5324, 0.265], ["O", "2i", 0.1998, 0.7443, 0.0555], ["O", "2i", 0.1988, 0.9362, 0.8642], ["O", "2i", 0.3018, 0.2481, 0.0624], ["O", "2i", 0.2985, 0.6488, 0.6614], ["O", "2i", 0.3084, 0.8442, 0.4604], ["O", "2i", 0.3179, 0.0449, 0.2625], ["O", "2i", 0.3171, 0.4443, 0.8607]], "relaxed_in": "r²SCAN", "before_relaxation": {"source": "a calculated one from the Materials Project", "space_group": "P-1", "cell": {"a": 4.699, "b": 5.584, "c": 12.981, "alpha": 101.62, "beta": 90.01, "gamma": 90.03}, "sites": [["Ti", "1a", 0, 0, 0], ["Ti", "1e", 0.5, 0.5, 0], ["Ti", "2i", 0.0017, 0.5903, 0.4034], ["Ti", "2i", 0.4824, 0.903, 0.5983], ["Ti", "2i", 0.4952, 0.2993, 0.2001], ["Sn", "2i", 0.0014, 0.8001, 0.2014], ["O", "2i", 0.1942, 0.346, 0.4618], ["O", "2i", 0.1987, 0.1449, 0.6533], ["O", "2i", 0.1989, 0.5334, 0.2663], ["O", "2i", 0.1998, 0.7451, 0.0552], ["O", "2i", 0.1998, 0.9348, 0.8645], ["O", "2i", 0.302, 0.2498, 0.063], ["O", "2i", 0.3017, 0.6479, 0.6602], ["O", "2i", 0.3062, 0.8443, 0.4611], ["O", "2i", 0.3175, 0.047, 0.2632], ["O", "2i", 0.3181, 0.444, 0.8607]]}}, "values": {"formation_energy_eV_per_atom": -3.005, "energy_above_hull_meV_per_atom": 30, "cohesive_energy_eV_per_atom": 6.36, "band_gap_eV": 2.29, "gap_is_direct": true, "least_direct_gap_eV": 2.29, "density_g_per_cm3": 4.83, "volume_Å3_per_atom": 10.78, "magnetic_order": "none", "formation_energy_with_spin_orbit_eV_per_atom": -3.003, "band_gap_with_spin_orbit_eV": 2.29, "least_direct_gap_with_spin_orbit_eV": 2.29, "dimensions_of_bonding": 3, "is_polar": false, "nearest_neighbours_Å": {"Ti–O": 1.87, "Sn–O": 2.04}, "neighbours": {"Ti1, Ti2, Ti3, Ti4 and Ti5": "6 O at 1.87 to 2.11 Å [TiO₆ octahedron, uneven bonds, angles 78 to 102°]", "Sn": "6 O (2 at 2.04, 3 at 2.05 and 1 at 2.06 Å) [SnO₆ octahedron, angles 79 to 101°]", "O1, O6, O7 and O8": "3 Ti at 1.87 to 2.11 Å", "O2, O3, O4 and O5": "2 Ti at 1.89 to 2.03 Å and 1 Sn at 2.04 to 2.06 Å", "O9 and O10": "2 Ti at 1.94 to 1.98 Å and 1 Sn at 2.04 to 2.05 Å"}, "shortest_distances_of_other_pairs_Å": {"Ti–Ti": 2.86, "Ti–Sn": 3.02}, "lowest_mixture_of_other_formulas": [{"formula": "TiO2", "space_group": "I4_1/amd", "share_of_atoms": 0.8, "formation_energy_eV_per_atom": -3.326, "structure_is_from": "the Materials Project"}, {"formula": "SnO2", "space_group": "P4_2/mnm", "share_of_atoms": 0.2, "formation_energy_eV_per_atom": -1.869, "structure_is_from": "the Materials Project"}], "energy_above_that_mixture_meV_per_atom": 30}, "notes_on_the_results": {"notes": ["Through its 6 O, each Ti shares edges with 0 to 2 Ti and 0 to 2 Sn, and corners with 4 to 8 Ti (Ti–O–Ti 127 to 134°) and 0 to 4 Sn. Through its 6 O, Sn shares edges with 2 Ti, and corners with 8 Ti.", "The TiO₂ in the mixture lies 14 meV per atom below its usual form, which is in space group P4_2/mnm (COD 9001681).", "No moments survive from a start with parallel spins.", "The band gap is direct, at Γ."]}, "run_times": {"relaxation_and_ground_state": ["The learned potential PET-MAD, first guess at the structure, which DFT may not use (30 atoms): 12 s on 4 vCPUs (Intel Xeon).", "r²SCAN single point, 3 runs (30 atoms): from 10 s (24 k-points) to 1.8 min (140 k-points) on 4 vCPUs, summing to 2.4 min.", "r²SCAN relaxation (30 atoms, 32 k-points, 9 steps): 62 s on 4 vCPUs (Intel Xeon 6975P-C).", "r²SCAN single point with band energies, 2 runs (30 atoms, 32 k-points): 22 s (bands at 7 k-points) and 48 s (bands at 139 k-points) on 4 vCPUs (AMD EPYC 9R45).", "r²SCAN+SOC single point with band energies (30 atoms, 24 k-points, bands at 11 k-points): 4 s on one H100 GPU.", "Together these used 19 vCPU-minutes and 4 s of an H100."]}}